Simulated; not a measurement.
{"formula": "Ba3Sn2O7", "space_group": "I4/mmm", "property": "infrared spectrum", "method": {"name": "r²SCAN, from the harmonic vibrations at Γ and the Born charges", "program": "dft", "known_error": "In our tests of r²SCAN on 200 measured infrared and Raman lines of 41 crystals, half of the frequencies were within 1.6% and nine in ten within 7%, soft ones worst, but no intensity was compared with a measurement."}, "notes": ["By symmetry, the optical modes are 4A1g + B1g + 5Eg, seen in Raman spectra alone; 5A2u + 6Eu, seen in infrared spectra alone; and B2u, seen in neither.", "The lines are at their harmonic, transverse frequencies. Stability away from Γ wasn't calculated. Only some are described one by one, mostly the strongest. Intensities are areas, averaged over directions and for a mole of the formula as it's written. A relative one has the largest as 100, and is null where symmetry forbids the line. Brackets give the direction of the field that is absorbed. Only the main shares of the kinetic energy are given. A line with no motion named may still stretch bonds.", "The values leave out spin–orbit coupling.", "The remaining notes are on the crystal's structure and ground state.", "The gap in r²SCAN is typically 20 to 30% too narrow, by our tests."], "structure": {"cell": {"a": 4.148, "c": 21.563}, "sites": [["Ba", "2a", 0, 0, 0], ["Ba", "4e", 0, 0, 0.1853], ["Sn", "4e", 0, 0, 0.4038], ["O", "2b", 0, 0, 0.5], ["O", "4e", 0, 0, 0.3083], ["O", "8g", 0, 0.5, 0.0952]], "relaxed_in": "r²SCAN", "starting_structure": "a calculated one from the Open Quantum Materials Database"}, "values": {"infrared_active_lines": 11, "strongest_line_cm-1": 255, "its_intensity_km_per_mol": 2838, "total_intensity_km_per_mol": 9065, "highest_polar_longitudinal_frequency_cm-1": 687, "lines": [{"frequency_cm-1": 73, "symmetry": "Eg", "relative_intensity": null, "raman_active": true, "kinetic_energy": "Ba 71%, Sn 21%"}, {"frequency_cm-1": 128, "symmetry": "Eu (⊥ c)", "relative_intensity": 26, "raman_active": false, "kinetic_energy": "Ba 47%, Sn 33%, O 20%"}, {"frequency_cm-1": 146, "symmetry": "A2u (∥ c)", "relative_intensity": 12, "raman_active": false, "kinetic_energy": "Ba 50%, Sn 32%, O 18%"}, {"frequency_cm-1": 220, "symmetry": "Eu (⊥ c)", "relative_intensity": 22, "raman_active": false, "kinetic_energy": "O 91%"}, {"frequency_cm-1": 255, "symmetry": "Eu (⊥ c)", "relative_intensity": 100, "raman_active": false, "kinetic_energy": "O 79%, Sn 21%"}, {"frequency_cm-1": 309, "symmetry": "A2u (∥ c)", "relative_intensity": 50, "raman_active": false, "kinetic_energy": "O 73%, Sn 27%"}, {"frequency_cm-1": 528, "symmetry": "A2u (∥ c)", "relative_intensity": 32, "raman_active": false, "kinetic_energy": "O 96%", "motion": "stretches Sn–O"}, {"frequency_cm-1": 607, "symmetry": "Eu (⊥ c)", "relative_intensity": 67, "raman_active": false, "kinetic_energy": "O 95%", "motion": "stretches Sn–O"}, {"frequency_cm-1": 658, "symmetry": "A2u (∥ c)", "relative_intensity": 8, "raman_active": false, "kinetic_energy": "O 97%", "motion": "stretches Sn–O"}], "all_absorbing_lines_cm-1": [86, 128, 140, 146, 220, 246, 255, 309, 528, 607, 658], "their_relative_intensities": [0, 26, 1, 12, 22, 1, 100, 50, 32, 67, 8]}, "ground_state": {"method": "r²SCAN", "program": "dft", "energy_above_hull_meV_per_atom": 0, "magnetic_order": "none"}, "notes_on_the_results": {"notes": ["The Born charges, as means over directions and each element's atoms, are 2.71 for Ba, 4.28 for Sn and −2.38 for O."]}, "run_times": {"this_property": ["r²SCAN DFPT Γ-point phonons, permittivity and Born charges with their ground state (12 atoms, 100 k-points, 240-point k-mesh for the field's response in a reduced basis): 3.7 min on 16 vCPUs (AMD EPYC)."]}}